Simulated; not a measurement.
{"title": "Diffusion of Al through HfN, by N vacancies", "series": ["Al in conducting nitrides, on a non-metal's site", "Guests in HfN, on the N site"], "method": "Plane-wave PAW DFT in our DFT code, in a neutral periodic cell of the ideal crystal, of fixed size, at 0 K, with no zero-point energy or spin–orbit coupling. The learned potential PET-OMat-S 1.0 proposed starting structures, and gives none of the values. r²SCAN relaxed them with quicker settings: a 2×2×2 k-mesh, a smearing of 0.2 eV, coarser grids, larger cores for a host's late metals, and plane waves that fade out around 390 eV. r²SCAN's energies are single points at those structures, on a 6×6×6 mesh (interpolated from a coarser one) with that cutoff at 510 eV and a search for lower electronic and magnetic states, and are extrapolated from a smearing of 0.1 eV to none. PBEsol, RPBE and optB86b-vdW gave single points on the coarse mesh, with spin only where r²SCAN has moments and with those structures stretched to each one's own lattice, and take r²SCAN's correction for the mesh. HSE06 did likewise at r²SCAN's lattice, for r²SCAN's lowest form and highest saddle alone, though a hybrid on so coarse a mesh is unreliable in a conductor.", "search": "The potential found 7 forms and tried 58 paths between them. r²SCAN then made 7 relaxations, screened the saddles that could matter by single points, and made 2 climbing-image elastic bands, from bent starts. No saddle's vibrations were calculated. The search allows one vacancy, within 5.8 Å of the guest, and at most one host atom on a wrong site, so it leaves out clusters of vacancies. This is diffusion through the perfect lattice, while in a real film grain boundaries are often much faster.", "definitions": "The migration barrier is the highest saddle of the lowest path found on which the guest can travel without end, over the defect's lowest form. The pair has to travel as a whole, so the vacancy must also get round the guest, or leave it and come back. A binding energy is positive where the two attract. The activation energies are the highest saddle over the lone guest on its site, with and without the cost of making the vacancy, and hold at low temperature while few guests are paired. But where a vacancy costs less than the binding energy, most guests on these sites are paired in equilibrium, so the one with equilibrium vacancies counts from the pair, and equals the migration barrier. Clusters aren't allowed for. A guest that prefers another sort of site has to pay that difference too. A removed host atom goes to a reservoir at either of two limits. Each is where the host meets that pure element (hexagonal close-packed Hf; N₂ gas) or, if that comes first, where the other element's vacancies cost nothing. Each method has its own limits, which are named as in r²SCAN. These are outer bounds, which ignore antisites, the host's other compounds and any that the guest would form. A relaxation volume is by how much the defect would swell a free crystal, and directions are on the conventional cell's three axes.", "known_errors": "Against measurements, the main method's activation energies with equilibrium vacancies, taken at a pure element's chemical potential or midway between the two and not at these records' narrower limits, were 51% off on average (2.25 eV, and at worst 101% too high, for Mo in MoSi₂) for 10 cases in TiC, ZrC, NbC, NiAl, MoSi₂, TiSi₂, CoSi₂ and TiN, and 9 were too high. That misses our mark for the values. The other functionals erred alike. The cell's size and the search's limits explain a part. The rest, which wasn't tested, is probably that real samples are off stoichiometry, and diffuse by clusters of defects or along boundaries. So diffusion in a real film may be many decades faster. The barrier wasn't checked apart from the other terms. In tests, a final mesh 1.6 times as dense moved 9 barriers by 0.01 eV on average (0.4% of their size, and 0.03 eV at most), and 21 vacancies' formation energies by 0.03 eV on average (1.4% of their size, and 0.13 eV at most). Cells of twice the size moved 14 barriers by 0.09 eV on average (3.0% of their size, and 0.39 eV at most), and 12 vacancies' formation energies by 0.07 eV on average (2.3% of their size, and 0.29 eV at most). VASP in our DFT code's place moved 7 barriers by 0.01 eV on average (0.3% of their size, and 0.02 eV at most), and 4 vacancies' formation energies by 0.01 eV on average (0.3% of their size, and 0.02 eV at most). The search can miss a lower path or form. Of 53 routes that a test searched again, twice as hard and with other potentials, 4 ended with a saddle or a resting form over 0.1 eV lower, and 2 with one that much higher, by up to 23% of the barrier. Binding energies are less sure in proportion. The denser mesh moved 7 of them by 0.03 eV on average (9% of their size, and 0.06 eV at most), and the larger cells moved 10 by 0.04 eV (10%, and 0.14 eV at most).", "host": {"name": "HfN", "structure": "rock salt", "space_group": "Fm-3m (225)", "r²SCAN lattice constants, Å": [4.526, 4.526, 4.526], "r²SCAN bulk modulus, GPa": 282, "supercell": "128 sites, at least 12.8 Å from their images", "formation energy, eV per atom": {"r²SCAN": -1.88, "PBEsol": -1.88, "RPBE": -1.46, "optB86b-vdW": -1.88}, "r²SCAN mean Bader charges, e": {"Hf": 2.02, "N": -2.02}, "r²SCAN chemical potentials, in eV from the pure elements'": {"Hf-rich (where N vacancies cost nothing)": {"Hf": -0.43, "N": -3.33}, "N-rich (where Hf vacancies cost nothing)": {"Hf": -1.31, "N": -2.44}}}, "values": {"migration barrier, eV": {"r²SCAN": 2.72, "PBEsol": 2.87, "RPBE": 2.66, "optB86b-vdW": 2.82, "HSE06": 2.85}, "vacancy's formation energy, eV": {"against pure N": {"r²SCAN": 3.33, "PBEsol": 3.4, "RPBE": 2.54, "optB86b-vdW": 3.44}, "Hf-rich (where N vacancies cost nothing)": {"r²SCAN": 0.0, "PBEsol": 0.0, "RPBE": 0.0, "optB86b-vdW": 0.0}, "N-rich (where Hf vacancies cost nothing)": {"r²SCAN": 0.89, "PBEsol": 1.9, "RPBE": 0.77, "optB86b-vdW": 1.66}}, "activation energy with equilibrium vacancies, eV": {"Hf-rich (where N vacancies cost nothing)": {"r²SCAN": 2.72, "PBEsol": 2.87, "RPBE": 2.66, "optB86b-vdW": 2.82}, "N-rich (where Hf vacancies cost nothing)": {"r²SCAN": 3.34, "PBEsol": 4.47, "RPBE": 3.17, "optB86b-vdW": 4.18}}, "binding energy of the lowest pair, eV": {"r²SCAN": 0.27, "PBEsol": 0.3, "RPBE": 0.26, "optB86b-vdW": 0.3}, "activation energy at a fixed concentration of vacancies, eV": {"r²SCAN": 2.45, "PBEsol": 2.57, "RPBE": 2.4, "optB86b-vdW": 2.52}, "r²SCAN binding energy of a pair 5.54 Å apart, partly with the quicker settings, eV": 0.01, "the path's highest hop that moves the guest": {"in which": "the guest moves 2.98 Å", "its top over the lowest pair, eV": {"r²SCAN": 2.72, "PBEsol": 2.87, "RPBE": 2.66, "optB86b-vdW": 2.82, "HSE06": 2.85}}, "directions": "That barrier is for travel in all three dimensions.", "agreement": "r²SCAN, PBEsol, RPBE and optB86b-vdW put the migration barrier from 2.66 to 2.87 eV, a spread of 8% of r²SCAN's value."}, "rates": {"about": "Each is log₁₀ of a rate in s⁻¹, as ν exp(−E/kT) with that functional's energy. ν is 7.4 THz, the frequency in a sine-shaped well of the limiting hop's r²SCAN height, length and mass. That leaves out the entropy and the number of equivalent hops, which can add two or more decades, and an error of 0.1 eV is 0.75 decades at 400 °C.", "one pair's passages over the highest saddle": {"100 °C": {"r²SCAN": -23.9, "PBEsol": -25.9, "RPBE": -23.1, "optB86b-vdW": -25.2}, "400 °C": {"r²SCAN": -7.5, "PBEsol": -8.6, "RPBE": -7.1, "optB86b-vdW": -8.3}, "800 °C": {"r²SCAN": 0.1, "PBEsol": -0.6, "RPBE": 0.4, "optB86b-vdW": -0.4}}}, "the lowest form, in r²SCAN": {"form": "The guest is on a site of N, 0.05 Å from its centre. Empty site: N (4.5 Å from the guest).", "guest's nearest atoms' distances, Å": {"Hf": [2.4, 2.41, 2.41, 2.41, 2.42, 2.43]}, "guest's Bader charge, e": -0.61, "guest's Bader volume, Å³": 14.3, "guest's moment, μB": 0.0, "relaxation volume, Å³": 14.0, "atoms around the guest (x y z from it, Å)": "Hf 2.40 0.00 0.00; Hf -0.04 2.41 0.00; Hf -0.04 0.00 2.41; Hf -0.04 0.00 -2.41; Hf -0.04 -2.41 0.00; Hf -2.43 0.00 0.00; N 2.25 0.00 -2.32; N 2.25 -2.32 0.00; N 2.25 2.32 0.00; N 2.25 0.00 2.32; N -0.04 -2.31 -2.31; N -0.04 2.31 -2.31; N -0.04 -2.31 2.31; N -0.04 2.31 2.31; N -2.35 0.00 2.31; N -2.35 2.31 0.00; N -2.35 -2.32 0.00; N -2.35 0.00 -2.32"}, "the highest saddle, in r²SCAN": {"on a hop in which": "the guest moves 2.98 Å", "guest's nearest atoms' distances, Å": {"Hf": [2.24, 2.24, 2.68, 2.68, 2.68, 2.68]}, "guest's Bader charge, e": 0.1, "guest's Bader volume, Å³": 12.5, "guest's moment, μB": 0.0, "relaxation volume, Å³": 17.7, "atoms around the guest (x y z from it, Å)": "Hf 0.00 -1.58 1.58; Hf 0.00 1.58 -1.58; Hf 2.18 1.10 1.10; Hf -2.19 -1.10 -1.10; Hf 2.19 -1.09 -1.09; Hf -2.19 1.10 1.10; N 2.34 1.24 -1.24; N 2.34 -1.24 1.24; N -2.34 1.24 -1.23; N -2.34 -1.24 1.24"}, "path": {"about": "Energies here are r²SCAN's with the quicker settings, over form A, which is the lowest with the final ones. These hops can be repeated without end, and each round advances the guest by 1.6 Å along [1 1 0] on average.", "forms": {"A": {"energy, eV": 0.0, "form": "The guest is on a site of N, 0.05 Å from its centre. Empty site: N (4.5 Å from the guest)."}, "B": {"energy, eV": 0.06, "form": "The guest is on a site of N, 0.11 Å from its centre. Empty site: N (3.1 Å from the guest)."}, "C": {"energy, eV": 2.0, "form": "The guest is on a site of N, 0.08 Å from its centre. Empty or shared sites: N (3.1 Å from the guest), N (3.1 Å from the guest). An atom of N lies off the sites, 1.8 Å from the guest."}}, "hops": [{"from": "B", "to": "C", "in which": "an atom of N moves 2.0 Å", "top, eV": 2.59}, {"from": "C", "to": "B", "in which": "an atom of N moves 2.0 Å", "top, eV": 2.59}, {"from": "B", "to": "B", "in which": "the guest moves 2.98 Å", "top, eV": 2.79}]}, "run_times": ["r²SCAN relaxation of the perfect supercell, in our DFT code (128 atoms): 129 s on 16 vCPUs (AMD EPYC).", "r²SCAN single points at the full cutoff, on the fine mesh with a search for lower electronic states, and on the coarse mesh, in our DFT code, 6 runs (127 to 128 atoms): 49 to 58 s each on one H100.", "single points in PBEsol, RPBE, optB86b-vdW, in our DFT code, 4 runs (127 to 128 atoms): 206 to 1,331 s each on 8 vCPUs (AMD EPYC, Intel Xeon).", "relaxations of a reference crystal or molecule in each functional, in our DFT code, 8 runs (1 to 2 atoms): 6 to 23 s each on 8 vCPUs (AMD EPYC, Intel Xeon).", "a search for forms and paths with the learned potential PET-OMat-S 1.0, which only proposes structures (127 atoms): 1,340 s on 8 vCPUs (AMD EPYC).", "a stretch of the search for the lowest path, which is many r²SCAN relaxations and elastic bands, in our DFT code, 2 runs (127 atoms): 3 to 2,756 s each on 16 vCPUs (AMD EPYC).", "r²SCAN single points at the full cutoff, on the fine mesh with a search for lower electronic states, and on the coarse mesh, in our DFT code (127 atoms): 2,698 s on 32 vCPUs (Intel Xeon).", "single points in HSE06, in our DFT code (127 atoms): 92 s on one H200.", "a search for single sites' forms with the learned potential PET-OMat-S 1.0, which only proposes structures, 2 runs (127 to 128 atoms): 98 to 258 s each on 4 vCPUs (AMD EPYC, Intel Xeon).", "r²SCAN relaxations of one site, in our DFT code, 2 runs (127 to 128 atoms): 124 to 230 s each on 8 vCPUs (AMD EPYC)."]}